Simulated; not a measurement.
{"material": "Cmcm SrSn(010) on P6₃/mmc Tb(10-11)", "family": "joints between two conductors", "design": {"substrate": "Tb", "film": "SrSn", "fit": 1}, "method": "One abrupt interface between two stoichiometric slabs in vacuum, at 0 K, with the film strained to the substrate. Indices are on the axes of each space group's standard setting. Each crystal was relaxed beforehand in r²SCAN+rVV10 in VASP. The learned potential PET-MAD ranked its faces and endings, and with D3 chose the arrangement, and but for magnetic metals and some other magnets set the film's thinning and inner displacements and each slab's far face, which DFT holds as they are. r²SCAN+rVV10 in our DFT code (PAW, 480 eV, dipole correction) relaxed up to 6 Å on each side of the interface, and the same atoms of each slab alone, for up to three pairs of endings. The values are those of the pair with the highest work of separation less the cost of its two cuts, which is the potential's less what the bare slabs gain in DFT.", "check_against_measurements": {"summary": "The works were compared with published values for 30 pairs. The 6 pairs of solid elements, whose values rest on estimated surface energies, were 0.27 J/m² off (root mean square), but the 24 of a metal on a carbide, nitride or boride, mostly measured as liquid drops and then raised by 28% (the median by which the solid metals' calculated surface energies exceed their liquids' measured surface tensions), were 1.3 J/m² too high on average, and their differences hardly beat predicting none (1.15 against 1.26 J/m²). The work functions of 41 faces, nearly all of elements, were 0.31 eV off, and 0.11 eV too low on average. Works between other compounds, and the distance, are unchecked. About a fifth of the library was added after this comparison: most of its magnets, ordered alloys and semimetals, every crystal of over 24 atoms, and those with Pr, Nd or a noble gas.", "properties": {"work of separation": {"bar": "missed, with an error in a change of 1.18 J/m², against a bar of 0.45 and 1.44 for predicting no change", "least_change_taken_as_resolved": "1.45 J/m²"}, "contact potential": {"bar": "missed, with an error in a change of 0.41 eV, against a bar of 0.30 and 0.82 for predicting no change", "least_change_taken_as_resolved": "0.45 eV"}}}, "known_limit": "Where our DFT code holds a lanthanide's 4f shell in the core, it uses pslibrary's PAW files with an added f projector. That projector was set by agreement with VASP, so a repeat in VASP isn't wholly independent.", "warnings": ["The 4f electrons of Tb are held in the core, as for a trivalent atom, by pslibrary's PAW files with an added f projector that was set by agreement with VASP.", "Nothing tests how far the two crystals would react in time, or whether this interface could be grown. Other faces, endings or oxygen contents can give very different values."], "caution": "Some of these results are doubtful; see the notes after them.", "substrate": {"formula": "Tb", "space_group": "P6_3/mmc", "lattice_lengths_A": [3.636, 3.636, 5.632], "face": "(10-11)", "cells_in_the_ending": 1, "outer_planes_before_relaxing": "Tb, Tb at 0.5 Å, Tb at 2.7 Å", "bare_work_function_eV": 3.24}, "film": {"formula": "SrSn", "space_group": "Cmcm", "lattice_lengths_A": [5.071, 12.067, 4.5], "face": "(010)", "cells_in_the_ending": 1, "outer_planes_before_relaxing": "Sr, Sn at 0.7 Å, Sn at 2.6 Å", "on_the_relaxed_bare_face": "each element's outermost atom lies at a depth of 0.0 Å for Sr and 0.5 Å for Sn", "note": "The lattice lengths are the unstrained crystal's, and the bare levels the strained film's.", "bare_work_function_eV": 2.15}, "fit": "5 cells of SrSn(010) on 5 of Tb(10-11), with [101] along [2-1-1-3], in 117.3 Å² and 90 atoms; the film is strained by +4.3% and −1.4% in the plane and −0.6% along its normal", "values": {"work_of_separation_J_per_m2": 1.26, "shortest_distance_across_A": 3.11, "contact_potential_eV": -1.09}, "standard_errors": {}, "definitions": {"work_of_separation_J_per_m2": "The energy to part the interface into two relaxed slabs, with the film still strained.", "shortest_distance_across_A": "The shortest distance between an atom of the substrate and one of the film.", "contact_potential_eV": "The film's work function less the substrate's, on the bare faces that join."}, "search": ["the learned potential PET-MAD, with D3's dispersion, relaxed 32 placings, and has a work of separation of 1.28 J/m² for this one", "Tb ends, before relaxing and in one cell of its face, in Tb, Tb at 0.5 Å, Tb at 2.7 Å", "SrSn ends, before relaxing and in one cell of its face, in Sr, Sn at 0.7 Å, Sn at 2.6 Å", "the potential has no spin, and was given Y in place of Tb"], "other_endings": [], "bonding": "shortest distance across 3.11 Å (Sn–Tb, the film's atom first); contacts within 1.17 times their covalent radii and 0.7 Å of both atoms' shortest: Sn–Tb 11.9 per nm² at 3.11–3.83 Å, Sr–Tb 10.2 per nm² at 3.43–3.91 Å", "structure": {"cell_A": [[1.818, 6.453, 0.0], [-16.363, 6.453, 0.0], [0.0, 0.0, 36.0]], "symbols": "Tb Tb Tb Tb Tb Tb Tb Tb Tb Tb Tb Tb Tb Tb Tb Tb Tb Tb Tb Tb Tb Tb Tb Tb Tb Tb Tb Tb Tb Tb Tb Tb Tb Tb Tb Tb Tb Tb Tb Tb Tb Tb Tb Tb Tb Tb Tb Tb Tb Tb Sr Sn Sn Sr Sr Sn Sn Sr Sr Sn Sn Sr Sr Sn Sn Sr Sr Sn Sn Sr Sr Sn Sn Sr Sr Sn Sn Sr Sr Sn Sn Sr Sr Sn Sn Sr Sr Sn Sn Sr", "substrate_atoms": 50, "positions_from_the_learned_potential_A": [[-12.73, 7.52, 6.54], [-12.73, 10.99, 6.98], [-10.91, 9.02, 9.15], [-12.73, 6.04, 9.63], [-12.73, 10.55, 11.96], [-10.91, 7.58, 12.42], [-12.67, 5.63, 14.73], [-12.68, 9.1, 15.18], [-10.9, 7.24, 17.63], [-10.89, 10.73, 17.97], [-9.09, 7.52, 6.54], [-10.91, 4.54, 6.98], [-7.27, 9.02, 9.15], [-9.09, 6.04, 9.63], [-9.09, 10.55, 11.96], [-7.27, 7.58, 12.42], [-9.08, 5.71, 14.79], [-9.07, 9.15, 15.27], [-7.22, 7.35, 17.51], [-8.95, 4.37, 17.95], [-5.45, 7.52, 6.54], [-7.28, 4.54, 6.98], [-5.45, 2.57, 9.15], [-5.46, 6.04, 9.63], [-7.27, 4.1, 11.96], [-3.64, 7.58, 12.42], [-5.48, 5.65, 14.76], [-5.44, 9.12, 15.14], [-3.69, 7.06, 17.57], [-5.44, 4.04, 17.82], [0.0, 1.07, 6.54], [-0.0, 4.54, 6.98], [-14.54, 9.02, 9.15], [-14.55, 12.49, 9.63], [0.0, 4.1, 11.96], [-14.54, 7.58, 12.42], [-14.57, 12.0, 14.7], [-0.01, 2.61, 15.17], [-14.64, 6.98, 17.2], [-14.35, 10.25, 18.01], [-1.82, 7.52, 6.54], [-3.64, 4.54, 6.98], [-1.82, 2.57, 9.15], [-1.82, 6.04, 9.63], [-3.64, 4.1, 11.96], [-1.82, 1.13, 12.42], [-1.88, 5.58, 14.74], [-3.67, 2.61, 15.2], [-0.01, 7.04, 17.33], [-1.79, 4.12, 17.97], [-12.58, 10.47, 29.46], [-13.49, 7.24, 28.95], [-14.77, 9.18, 27.02], [-13.86, 12.41, 26.33], [-14.82, 9.12, 23.51], [-13.57, 12.23, 23.05], [-12.48, 10.41, 20.89], [-13.47, 7.17, 20.55], [-0.58, 1.44, 29.46], [0.32, 4.66, 28.95], [-0.95, 6.6, 27.02], [-1.86, 3.37, 26.33], [-1.0, 6.68, 23.73], [-1.83, 3.5, 22.88], [-0.09, 1.98, 19.44], [0.52, 5.22, 20.76], [-5.67, 9.18, 29.46], [-6.58, 5.95, 28.95], [-7.86, 7.89, 27.02], [-8.77, 4.66, 26.33], [-7.82, 7.82, 23.69], [-8.81, 4.65, 22.96], [-5.39, 8.8, 19.82], [-6.62, 5.72, 20.68], [-3.13, 5.31, 29.46], [-4.04, 2.08, 28.95], [-5.31, 4.02, 27.02], [-4.4, 7.24, 26.33], [-5.19, 4.03, 23.6], [-4.4, 7.37, 22.59], [-3.07, 5.36, 20.79], [-3.68, 2.07, 20.45], [-10.04, 6.6, 29.46], [-9.13, 9.83, 28.95], [-12.22, 5.31, 27.02], [-11.31, 8.54, 26.33], [-12.13, 5.18, 23.61], [-11.25, 8.37, 22.76], [-10.02, 6.28, 20.68], [-8.92, 9.45, 20.61]], "relaxed_positions_A": [[-12.73, 7.52, 6.54], [-12.73, 10.99, 6.98], [-10.91, 9.02, 9.15], [-12.73, 6.04, 9.63], [-12.73, 10.55, 11.96], [-10.91, 7.58, 12.42], [-12.66, 5.65, 14.7], [-12.67, 9.11, 15.14], [-10.88, 7.29, 17.62], [-10.92, 10.79, 17.89], [-9.09, 7.52, 6.54], [-10.91, 4.54, 6.98], [-7.27, 9.02, 9.15], [-9.09, 6.04, 9.63], [-9.09, 10.55, 11.96], [-7.27, 7.58, 12.42], [-9.11, 5.76, 14.75], [-9.06, 9.19, 15.27], [-7.16, 7.38, 17.45], [-8.91, 4.37, 17.78], [-5.45, 7.52, 6.54], [-7.28, 4.54, 6.98], [-5.45, 2.57, 9.15], [-5.46, 6.04, 9.63], [-7.27, 4.1, 11.96], [-3.64, 7.58, 12.42], [-5.46, 5.66, 14.71], [-5.45, 9.13, 15.06], [-3.74, 7.08, 17.49], [-5.54, 4.01, 17.7], [0.0, 1.07, 6.54], [-0.0, 4.54, 6.98], [-14.54, 9.02, 9.15], [-14.55, 12.49, 9.63], [0.0, 4.1, 11.96], [-14.54, 7.58, 12.42], [-14.56, 12.03, 14.67], [-0.01, 2.66, 15.12], [-14.66, 7.02, 17.15], [-14.36, 10.24, 17.95], [-1.82, 7.52, 6.54], [-3.64, 4.54, 6.98], [-1.82, 2.57, 9.15], [-1.82, 6.04, 9.63], [-3.64, 4.1, 11.96], [-1.82, 1.13, 12.42], [-1.9, 5.6, 14.69], [-3.67, 2.59, 15.22], [0.03, 7.04, 17.27], [-1.82, 4.18, 17.87], [-12.56, 10.47, 29.47], [-13.47, 7.25, 28.96], [-14.75, 9.19, 27.03], [-13.84, 12.41, 26.33], [-14.83, 9.11, 23.43], [-13.58, 12.22, 23.05], [-12.43, 10.36, 20.81], [-13.5, 7.15, 20.48], [-0.56, 1.44, 29.47], [0.35, 4.67, 28.96], [-0.93, 6.6, 27.03], [-1.84, 3.38, 26.33], [-0.98, 6.68, 23.68], [-1.84, 3.49, 22.92], [-0.14, 2.08, 19.44], [0.59, 5.3, 20.69], [-5.65, 9.18, 29.47], [-6.56, 5.96, 28.96], [-7.84, 7.9, 27.03], [-8.75, 4.67, 26.33], [-7.8, 7.85, 23.63], [-8.82, 4.69, 22.98], [-5.36, 8.8, 19.84], [-6.58, 5.69, 20.63], [-3.11, 5.31, 29.47], [-4.02, 2.09, 28.96], [-5.29, 4.02, 27.03], [-4.38, 7.25, 26.33], [-5.19, 4.05, 23.58], [-4.41, 7.39, 22.57], [-2.98, 5.39, 20.85], [-3.68, 2.12, 20.39], [-10.02, 6.6, 29.47], [-9.11, 9.83, 28.96], [-12.2, 5.31, 27.03], [-11.29, 8.54, 26.33], [-12.15, 5.19, 23.58], [-11.24, 8.38, 22.76], [-9.99, 6.4, 20.76], [-8.89, 9.55, 20.56]], "largest_force_eV_per_A": 0.034}, "notes_on_the_results": {"warnings": ["The joined cell has rearranged, moving an atom of Sn in SrSn by 1.8 Å, and another search could end elsewhere."]}, "run_times": ["structure search with the learned potential PET-MAD and D3 (90 atoms): 80 s on 16 vCPUs (Intel Xeon).", "r²SCAN+rVV10 relaxation of a slab in our DFT code, 2 runs (40 to 90 atoms): 185 to 2,225 s each on 16 vCPUs (AMD EPYC, Intel Xeon).", "r²SCAN+rVV10 single point of a slab in our DFT code, 2 runs (40 to 90 atoms): 237 to 1,008 s each on 16 vCPUs (Intel Xeon).", "r²SCAN+rVV10 relaxation of a slab in our DFT code (50 atoms): 145 s on 16 vCPUs (Intel Xeon).", "r²SCAN+rVV10 single point of a slab in our DFT code (50 atoms): 214 s on 16 vCPUs (Intel Xeon)."]}